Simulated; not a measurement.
{"formula": "MnH10C8O12", "space_group": "P-1", "property": "orbital make-up of the electronic states", "method": {"name": "r²SCAN+U+rVV10 (U = 1.7 eV on Mn), with Löwdin's projections of the states", "program": "our DFT code", "known_error": "In our tests on eleven compounds of Cr to Ni, VASP's U, which acts on other orbitals than our DFT code's, gave the d states 1 to 9 points more of the valence edge, in one made the lowest empty state another band's, and moved the d states' centre up by up to 0.4 eV and the anion's p down by up to 0.6 in the five where those were compared, while another choice of orbitals often changes a share by 10 to 60% of itself."}, "notes": ["Our DFT code projects the states on free atoms' orbitals, made orthogonal by Löwdin's method, and our own script averages over energy, so counts and shares are approximate.", "A shell's centre is the mean energy of the middle 80% of its filled states, over all its element's atoms, and its marks are the means around their 10% and 90% points. Its count includes its share of the bonds, so a formally empty shell has one too.", "Energies are from the valence-band top, and states are counted down to −12 eV. A shell may have gaps between its marks, so its centre is a mean and needn't be a level. Weight in a distant band can pull a mark far out, and the centre too.", "The U lowers the filled states of the shell that it acts on and raises the empty ones, so these figures depend on its size.", "The shares of the highest filled and the lowest empty state are means over any states that are degenerate with them. Those within 0.3 eV can differ, since a flatter band nearby can outweigh that state.", "The rest of the states lies in shells that aren't named, such as most elements' outer s, or in no orbital, as between the atoms. Most metals' empty p shells aren't projected on, so their neighbours' counts and shares take in part of that weight.", "The remaining notes are on the crystal's structure and ground state.", "In our tests on oxides of divalent Mn or Ni, the gap in r²SCAN with a U was mostly too narrow, by up to 1.8 eV.", "r²SCAN+U+rVV10 can choose the wrong magnetic order, or give one to a crystal that really has none."], "caution": "Some of these results are doubtful; see the notes after them.", "structure": {"cell": {"a": 5.072, "b": 7.317, "c": 8.834, "alpha": 65.34, "beta": 76.58, "gamma": 75.24}, "sites": [["Mn", "1a", 0, 0, 0], ["H", "1b", 0, 0, 0.5], ["H", "1g", 0, 0.5, 0.5], ["H", "2i", 0.088, 0.3886, 0.8602], ["H", "2i", 0.1834, 0.2996, 0.0369], ["H", "2i", 0.2402, 0.823, 0.2842], ["H", "2i", 0.4692, 0.7747, 0.1441], ["C", "2i", 0.3285, 0.3148, 0.2833], ["C", "2i", 0.3692, 0.3325, 0.4359], ["C", "2i", 0.3654, 0.7984, 0.5661], ["C", "2i", 0.4, 0.822, 0.7159], ["O", "2i", 0.1421, 0.3764, 0.1953], ["O", "2i", 0.1934, 0.2664, 0.9373], ["O", "2i", 0.1828, 0.8744, 0.4678], ["O", "2i", 0.2276, 0.4157, 0.5356], ["O", "2i", 0.2698, 0.9246, 0.7995], ["O", "2i", 0.2689, 0.7992, 0.1801]], "relaxed_in": "r²SCAN+U+rVV10 (U = 1.7 eV on Mn)", "starting_structure": "a measured one from the Crystallography Open Database"}, "values": {"filled_shells": {"Mn 3d": {"electrons_per_atom": 5.2, "centre_eV": -1.98, "lower_mark_eV": -5.0, "upper_mark_eV": -0.2}, "H 1s": {"electrons_per_atom": 0.4, "centre_eV": -8.46, "lower_mark_eV": -10.8, "upper_mark_eV": -5.3}, "C 2p": {"electrons_per_atom": 2.2, "centre_eV": -6.43, "lower_mark_eV": -10.3, "upper_mark_eV": -1.7}, "O 2p": {"electrons_per_atom": 4.8, "centre_eV": -5.05, "lower_mark_eV": -9.0, "upper_mark_eV": -1.6}}, "shares_within_0.3_eV_of_the_valence_band_top_percent": {"Mn 3d": 55, "O 2p": 37, "C 2p": 3, "the rest": 4}, "shares_within_0.3_eV_of_the_conduction_band_bottom_percent": {"C 2p": 69, "O 2p": 28, "the rest": 3}, "shares_of_the_highest_filled_state_percent": {"Mn 3d": 55, "O 2p": 39, "C 2p": 3, "the rest": 4}, "shares_of_the_lowest_empty_state_percent": {"C 2p": 69, "O 2p": 27, "the rest": 3}, "other_spins_edge_below_the_valence_band_top_eV": 0.35, "other_spins_edge_above_the_conduction_band_bottom_eV": 0.0, "top_and_bottom_have_opposite_spins": true}, "ground_state": {"method": "r²SCAN+U+rVV10", "program": "our DFT code", "energy_above_hull_meV_per_atom": 197, "magnetic_order": "ferromagnetic", "kind_of_order_is_decided_in_this_method": false}, "notes_on_the_results": {"notes": ["What a shell has below the lowest energy that is counted, as in the 2s bands of N, O and F, is left out, so its count can be short. That limit may run through a band here, so the marks and centres of H 1s and C 2p may depend on it.", "The remaining notes are on the crystal's structure and ground state.", "Its volume ends 6% smaller than in the measured structure from which it began. The calculation leaves out thermal and zero-point expansion.", "The magnetic order is undecided, since the lowest states are too close to rank with confidence.", "The gap depends on the order: in r²SCAN+U+rVV10 and on the same k-points, another state, with opposed spins and no net moment, has a gap that is 0.07 eV wider."]}, "run_times": {"this_property": ["Our DFT code, r²SCAN+U+rVV10 single point with density of states (31 atoms, 80 k-points, 756-point k-mesh for the density of states, spin-polarised): 1.7 min on 16 vCPUs (AMD EPYC)."]}}